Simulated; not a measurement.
{"formula": "FeMo2Te4", "space_group": "P1", "property": "plasma frequency and Fermi velocity", "method": {"name": "r²SCAN+rVV10", "program": "The DFT code and BoltzTraP2 26.3.1", "known_error": "In our tests on 28 metals, its plasma frequencies missed the measured ones by 13% in the median and were mostly too high, most of all in the magnets Fe and FeSn, at 1.7 and 2.6 times the measured."}, "notes": ["BoltzTraP2 interpolated the bands from 2458 irreducible k-points. The sums over the Fermi surface are at 300 K, without spin–orbit coupling. The plasma frequency is Drude's, unscreened. All electrons are taken to have one mean free path λ, which isn't calculated. Correlations that make electrons heavier are left out.", "These are the figures of the magnetic order that is given, and can change much with that order.", "The remaining notes are on the crystal's structure and ground state.", "r²SCAN+rVV10 can give a metal moments that are too large, or that the real one lacks, and can choose the wrong order.", "r²SCAN puts the magnetic metals Cr, Fe and Co too low in energy beside many of their compounds, so this crystal's energy above the hull may be too high."], "caution": "Some of these results are doubtful; see the notes after them.", "structure": {"cell": {"a": 6.984, "b": 7.107, "c": 7.089, "alpha": 93.43, "beta": 93.23, "gamma": 94.93}, "sites": [["Fe", "1a", 0, 0, 0], ["Fe", "1a", 0.1313, 0.6833, 0.1706], ["Mo", "1a", 0.0852, 0.4893, 0.8265], ["Mo", "1a", 0.2969, 0.8231, 0.8721], ["Mo", "1a", 0.7921, 0.6556, 0.9585], ["Mo", "1a", 0.9586, 0.786, 0.6615], ["Te", "1a", 0.1704, 0.1245, 0.695], ["Te", "1a", 0.2797, 0.6218, 0.5264], ["Te", "1a", 0.3224, 0.0192, 0.2081], ["Te", "1a", 0.4217, 0.5052, 0.0409], ["Te", "1a", 0.6677, 0.9757, 0.7956], ["Te", "1a", 0.7399, 0.4441, 0.6206], ["Te", "1a", 0.8269, 0.8594, 0.2918], ["Te", "1a", 0.9202, 0.3569, 0.1475]], "relaxed_in": "r²SCAN+rVV10", "starting_structure": "a guess, made by putting other elements into another crystal's structure, and relaxing or resizing it with learned potentials"}, "values": {"plasma_frequency_eV": 0.71, "rms_fermi_velocity_1e5_m_per_s": 1.95, "resistivity_times_mean_free_path_1e-16_ohm_m2": 207, "lowest_plasma_frequency_eV": 0.61, "highest_plasma_frequency_eV": 0.85, "resistivity_times_mean_free_path_along_best_axis_1e-16_ohm_m2": 158, "resistivity_times_mean_free_path_along_worst_axis_1e-16_ohm_m2": 256, "spin_polarisation_of_current_percent": 26}, "ground_state": {"method": "r²SCAN+rVV10", "program": "dft", "energy_above_hull_meV_per_atom": 64, "magnetic_order": "ferrimagnetic", "kind_of_order_is_decided_in_this_method": false}, "notes_on_the_results": {"notes": ["The plasma frequency is 0.85 eV at 19° from [1−10], 0.64 at 13° from [10−1] and 0.61 at 10° from [111], with a root mean square of 0.71.", "The resistivity times λ is 158 × 10⁻¹⁶ Ω m² at 19° from [1−10], 236 at 21° from c and 256 at 20° from [111], with a harmonic mean of 207.", "The mean plasma frequency is 0.56 eV for the majority spin and 0.43 eV for the minority spin, which add in squares. In these sums the two spins have 0.08 and 0.05 states per eV and atom, with root-mean-square velocities of 1.98 and 1.89 × 10⁵ m/s. With one relaxation time, the current's spin polarisation is 26%, in favour of the majority spin.", "In this method it has few carriers, whose number rests on a slight overlap of the bands, so these figures are only rough.", "The remaining notes are on the crystal's structure and ground state.", "The ground state's bands, in r²SCAN+rVV10, touch or overlap only slightly, and that functional can close a real gap.", "Spin–orbit coupling takes the ground state's density of states at the Fermi level from 0.15 to 0.26 per eV per atom."]}, "run_times": {"this_property": ["r²SCAN+rVV10 single point with band energies, 12 runs (14 atoms, 280 k-points, spin-polarised): from 2.4 min (bands at 114 k-points) to 5.1 min (bands at 492 k-points) on 16 vCPUs (AMD EPYC), summing to 48 min.", "BoltzTraP2, band interpolation and Boltzmann transport, 4 runs (14 atoms, 10 bands): from 3 s (322 irreducible k-points) to 27 s (2,458 irreducible k-points) on 4 vCPUs (Intel Xeon), summing to 44 s.", "Together these used 13 vCPU-hours."]}}